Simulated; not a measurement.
{"formula": "C28H32ClCuN8S4", "space_group": "I-4", "property": "relaxed structure and formation energy", "method": {"name": "r²SCAN+rVV10", "program": "dft", "known_error": "On molecular and organic crystals with hydrogen in our tests, none with a Hubbard U, it put 14 formation energies 0.1 eV per atom below their measured enthalpies, and made volumes 5% too small, on average. Its competing phases and elements may have used any of our builds. Put on one zero, their energies agreed within 0.13 meV per atom in nine of ten, but about one magnetic run in fifty ended in another state."}, "notes": ["The hull is built from a list of measured and predicted phases of these elements, in the same method. Most of those were relaxed by a learned potential and then loosely by DFT, which in a few left the potential's cell as it was.", "In our tests the cohesive energies of 22 transition metals missed by 0.4 eV per atom on average, and a compound carries its elements' errors in proportion.", "The formation energy leaves out zero-point energy, which matters with so much hydrogen, and in our tests those of compounds rich in N–H bonds lay 0.06 to 0.19 eV per atom below their measured enthalpies.", "The cohesive energy is relative to free atoms, and not to free molecules.", "An organic compound can lie far above the hull and still keep, since its bonds change only over high barriers.", "The groups are judged by their atoms' distances, and leave out bonds to metals.", "A label such as N1 counts that element's sites, in the structure's order.", "Our list of phases has no other structure of this formula, so none was compared.", "r²SCAN+rVV10 puts Cu's and Ag's filled d levels too high, so such a compound's gap is typically 0.6 to 1.1 eV too narrow, and can close."], "structure": {"cell": {"a": 11.252, "c": 12.673}, "sites": [["N", "8g", 0.0558, 0.1465, 0.7885], ["N", "8g", 0.1337, 0.7414, 0.2421], ["H", "8g", 0.0134, 0.8908, 0.8292], ["H", "8g", 0.0481, 0.628, 0.4348], ["H", "8g", 0.0551, 0.6152, 0.9523], ["H", "8g", 0.0907, 0.6624, 0.2309], ["H", "8g", 0.1153, 0.9094, 0.6567], ["H", "8g", 0.1674, 0.8041, 0.4926], ["H", "8g", 0.1915, 0.7472, 0.3028], ["H", "8g", 0.1576, 0.3481, 0.7187], ["Cu", "2a", 0, 0, 0], ["C", "8g", 0.0278, 0.6736, 0.508], ["C", "8g", 0.0276, 0.2101, 0.6955], ["C", "8g", 0.0658, 0.8311, 0.6329], ["C", "8g", 0.0642, 0.3679, 0.5716], ["C", "8g", 0.094, 0.7718, 0.54], ["C", "8g", 0.1002, 0.8368, 0.1885], ["C", "8g", 0.0905, 0.3118, 0.6664], ["S", "8g", 0.0054, 0.1755, 0.0914], ["Cl", "2c", 0, 0.5, 0.25]], "relaxed_in": "r²SCAN+rVV10", "before_relaxation": {"source": "a measured one from the Crystallography Open Database", "space_group": "I-4", "cell": {"a": 11.485, "c": 12.861}, "sites": [["N", "8g", 0.0601, 0.1418, 0.7879], ["N", "8g", 0.1138, 0.7465, 0.25], ["H", "8g", 0.003, 0.883, 0.825], ["H", "8g", 0.037, 0.6283, 0.4586], ["H", "8g", 0.0703, 0.6145, 0.9389], ["H", "8g", 0.076, 0.686, 0.24], ["H", "8g", 0.1011, 0.8925, 0.6539], ["H", "8g", 0.1498, 0.7864, 0.5076], ["H", "8g", 0.155, 0.762, 0.304], ["H", "8g", 0.156, 0.3321, 0.7137], ["Cu", "2a", 0, 0, 0], ["C", "8g", 0.0199, 0.6688, 0.5194], ["C", "8g", 0.0338, 0.2086, 0.6972], ["C", "8g", 0.0582, 0.8268, 0.6359], ["C", "8g", 0.07, 0.3655, 0.5803], ["C", "8g", 0.0863, 0.7643, 0.5479], ["C", "8g", 0.0898, 0.8379, 0.192], ["C", "8g", 0.0962, 0.3061, 0.6708], ["S", "8g", 0.0103, 0.1731, 0.0942], ["Cl", "2c", 0, 0.5, 0.25]]}}, "values": {"formation_energy_eV_per_atom": -0.095, "energy_above_hull_meV_per_atom": 162, "cohesive_energy_eV_per_atom": 4.78, "band_gap_eV": 2.72, "gap_is_direct": false, "least_direct_gap_eV": 2.76, "density_g_per_cm3": 1.47, "volume_Å3_per_atom": 10.84, "magnetic_order": "none", "covalent_groups_of_non_metals_per_formula_unit": {"C7H8N2S": 4}, "dimensions_of_bonding": 0, "is_polar": false, "nearest_neighbours_Å": {"N–H": 1.01, "H–C": 1.08, "N–C": 1.33, "C–C": 1.39, "C–S": 1.72, "H–Cl": 2.11, "Cu–S": 2.29}, "neighbours": {"N1": "1 H at 1.02 Å and 2 C at 1.35 and 1.41 Å (C–N–C 125°)", "N2": "2 H at 1.01 and 1.02 Å (118° apart) and 1 C at 1.33 Å", "H1": "1 N at 1.02 Å, facing 1 S at 2.39 Å (N–H···S 173°)", "H2, H3, H5, H6 and H8": "1 C at 1.08 to 1.09 Å", "H4": "1 N at 1.02 Å, facing 1 Cl at 2.11 Å (N–H···Cl 165°)", "H7": "1 N at 1.01 Å, facing 1 S at 3.38 Å (N–H···S 122°, beyond van der Waals contact)", "Cu": "4 S at 2.29 Å [CuS₄ tetrahedron, angles 105 to 119°]", "C1, C3, C4, C5 and C7": "1 H at 1.08 to 1.09 Å and 2 C at 1.39 to 1.40 Å (C–C–C 120°)", "C2": "2 C at 1.40 Å and 1 N at 1.41 Å", "C6": "2 N at 1.33 and 1.35 Å (120° apart) and 1 S at 1.72 Å", "S": "1 C at 1.72 Å and 1 Cu at 2.29 Å (C–S–Cu 106°)", "Cl": "4 H at 2.11 Å"}, "lowest_mixture_of_other_formulas": [{"formula": "(NH4)2S", "space_group": "Fm-3m", "share_of_atoms": 0.495, "formation_energy_eV_per_atom": -0.377, "structure_is_from": "OQMD"}, {"formula": "C", "share_of_atoms": 0.377}, {"formula": "NH4Cl", "space_group": "P-43m", "share_of_atoms": 0.081, "formation_energy_eV_per_atom": -0.706, "structure_is_from": "the Materials Project"}, {"formula": "Cu3S2", "space_group": "P-42_1m", "share_of_atoms": 0.022, "formation_energy_eV_per_atom": -0.267, "structure_is_by_analogy": true}, {"formula": "NH3", "space_group": "P2_13", "share_of_atoms": 0.018, "formation_energy_eV_per_atom": -0.365, "structure_is_from": "the Materials Project"}, {"formula": "CH4", "space_group": "I-43m", "share_of_atoms": 0.006, "formation_energy_eV_per_atom": -0.258, "structure_is_from": "the Materials Project"}], "energy_above_that_mixture_meV_per_atom": 162}, "measured": ["Measured at 295 K: a = 11.485 Å and c = 12.861 Å (Acta Crystallographica E, 2004; COD 2204007). The relaxed volume is 5.4% smaller. In the measured cell, the relaxed fractional coordinates put every atom but H within 0.26 Å of its measured place, and every H within 0.46 Å. A measured place of H is often rough, above all where it was found with X-rays, which hardly see H and put it too near the atom that it is bonded to."], "notes_on_the_results": {"notes": ["DFT reaches this structure both by itself and after a learned potential has taken the relaxation's first steps. No distortion of lower symmetry was looked for, except any that an order of spins or orbitals brings, so the crystal may be unstable against one.", "Its volume ends 5% smaller than in the measured structure from which it began. The calculation leaves out thermal and zero-point expansion.", "The strongest bonds, judged by their lengths, form separate CuC₂₈N₈H₃₂S₄ groups and single Cl atoms, and the shortest contact between those is H–Cl at 2.11 Å. Between atoms other than H it is N–Cl at 3.11 Å.", "The formation energy is relative to N₂ molecules, H₂ molecules, fcc Cu, graphite, orthorhombic S₈ and Cl₂ molecules.", "No moments survive from a start with parallel spins.", "The band gap is indirect, from Γ to a point near k = (0, 0, 0.61). The least direct gap lies at a point near k = (0, 0, 0.48). Here k is in the reciprocal axes of the conventional cell."]}, "run_times": {"relaxation_and_ground_state": ["The learned potential PET-MAD, first guess at the structure, which DFT may not use (74 atoms): 23 s on 4 vCPUs (Intel Xeon).", "r²SCAN+rVV10 single point, 2 runs (74 atoms, 16 k-points, spin-polarised): 21 to 22 s each on 16 vCPUs (Intel Xeon).", "r²SCAN+rVV10 relaxation, 4 runs (74 atoms): from 9 s (2×2×2 k-mesh, 4 steps) to 36 s (16 k-points, 14 steps) on 16 vCPUs (AMD EPYC), summing to 96 s.", "r²SCAN+rVV10 single point with band energies, 2 runs (74 atoms, 16 k-points): 13 s (bands at 14 k-points) and 58 s (bands at 10 k-points) on 16 vCPUs.", "Together these used 58 vCPU-minutes."]}}